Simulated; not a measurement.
{"material": "amorphous W₇₀B₁₇Si₁₃", "nominal_atomic_percent": {"B": 17.0, "Si": 13.0, "W": 70.0}, "how_its_cells_were_made": "The learned potential PET-MAD-S 1.6 cooled 6 melts of about 100 atoms (starting temperature 4500 K) at 120 K/ps, with its pressure corrected to DFT's, to 45% of their starting temperature, and then to 300 K in a few ps. VASP, in r²SCAN at one k-point, without spin, then relaxed each glass's atoms and volume at 0 K. So fast a quench leaves more disorder than a real glass has, and the composition may really crystallise or unmix.", "cell": "Number 3 of 6. One cell's values scatter about the glass's.", "atoms_in_the_cell": {"B": 16, "Si": 13, "W": 68}, "structure": {"method": "A learned potential's quench, relaxed in r²SCAN by VASP.", "cubic_cell_side_angstrom": 11.11, "positions_angstrom": {"B": [[1.83, 8.19, 8.72], [1.59, 3.3, 10.82], [10.14, 8.1, 6.4], [0.07, 3.44, 9.79], [8.43, 2.98, 0.98], [7.3, 7.18, 7.63], [6.3, 8.21, 8.63], [0.53, 7.11, 8.99], [9.03, 2.86, 2.77], [10.2, 6.22, 6.2], [10.56, 7.93, 10.19], [5.67, 9.02, 1.85], [9.64, 2.24, 10.2], [2.24, 9.14, 7.17], [7.83, 10.76, 10.97], [0.54, 5.43, 5.55]], "Si": [[4.02, 4.04, 8.16], [3.04, 7.76, 10.96], [0.16, 5.72, 2.2], [3.48, 3.71, 4.31], [10.47, 9.58, 2.63], [0.66, 0.99, 7.19], [4.89, 2.43, 1.39], [8.57, 6.88, 3.23], [11.11, 2.73, 3.34], [5.3, 0.18, 6.87], [5.59, 1.62, 4.76], [4.13, 10.54, 10.01], [9.16, 9.29, 4.77]], "W": [[8.97, 4.3, 9.92], [8.35, 2.71, 5.14], [0.43, 1.03, 10.05], [7.79, 9.84, 1.93], [7.15, 4.72, 3.6], [1.7, 9.76, 10.41], [6.6, 4.26, 0.67], [5.12, 10.17, 3.62], [8.24, 8.68, 10.11], [8.18, 7.04, 5.63], [8.18, 4.72, 7.02], [10.93, 9.45, 8.33], [5.85, 8.74, 6.35], [10.32, 9.95, 0.05], [3.53, 7.91, 5.39], [3.46, 9.91, 1.35], [6.85, 6.97, 1.33], [6.34, 7.84, 3.8], [9.33, 0.97, 1.05], [2.65, 4.97, 6.35], [4.75, 1.7, 8.89], [7.3, 6.29, 9.72], [9.07, 0.28, 9.13], [7.29, 10.87, 4.94], [5.53, 8.56, 10.81], [3.96, 8.43, 8.43], [2.46, 5.92, 9.04], [7.28, 1.88, 10.47], [9.6, 7.56, 1.1], [0.64, 9.78, 5.72], [2.55, 0.06, 8.26], [9.59, 0.38, 6.24], [1.22, 0.95, 4.51], [9.5, 6.99, 8.29], [1.18, 7.22, 6.79], [3.81, 3.7, 10.65], [5.72, 0.11, 0.75], [2.9, 1.28, 0.06], [8.27, 9.36, 7.3], [0.08, 4.96, 7.94], [7.33, 1.5, 7.37], [6.44, 10.53, 9.08], [9.79, 4.8, 4.37], [6.34, 3.95, 9.04], [11.08, 5.79, 10.67], [10.87, 7.51, 4.24], [9.95, 2.62, 7.92], [0.48, 3.17, 5.83], [7.0, 1.62, 2.63], [5.04, 5.81, 4.86], [3.33, 10.52, 5.67], [4.0, 7.44, 2.32], [4.6, 4.93, 2.29], [5.7, 3.61, 6.31], [0.99, 0.27, 1.78], [5.25, 6.21, 7.58], [2.12, 6.08, 3.83], [2.09, 9.42, 3.52], [2.3, 3.15, 2.06], [8.98, 5.05, 1.54], [3.33, 2.05, 6.28], [10.83, 3.2, 0.91], [1.12, 8.1, 1.45], [9.61, 0.62, 3.66], [3.57, 1.08, 3.11], [2.29, 5.53, 0.81], [1.89, 2.87, 8.57], [4.78, 6.06, 10.5]]}}, "density": {"method": "The volume that VASP's r²SCAN gave after the learned potential's quench.", "known_error": "Against 31 measured amorphous metals it was 3% high on average, and its root-mean-square error in a change was 9%.", "g_per_cm3": 15.8}, "resistivity": {"method": "Calculated by the Kubo–Greenwood formula, in r²SCAN without spin, by our plane-wave PAW DFT code, at 500 eV on a shifted 3×3×3 mesh. The formula's delta function is broadened to a half-width of 0.1 eV at 1/e of its height. The conductivity is averaged over the axes. The structure is VASP's relaxed one, with no thermal motion, so the temperature enters only by the Fermi function. Spin–orbit coupling, localisation beyond the cell, and a real sample's impurities, voids and surfaces are left out.", "known_error": "It narrowly missed our bar on 93 measured amorphous metals with under 40% of Mn, Fe and Co. It was about 10% low on average, and the root-mean-square error of the logarithm was 26% (32% among films), against 53% for one constant. By a split made afterwards, the 71 that are based on transition metals give 21% against 28%, with 83% of clearly different pairs in the right order, where our bar is 85%. All ten that measure over 300 µΩ cm came out at 0.4 to 0.7 of that. Only one of the 93 held nitrogen, and none was a boride or phosphide of an early transition metal.", "at_300_k_microohm_cm": 162.0, "at_other_broadenings_microohm_cm": {"0.05 eV": 157.0, "0.2 eV": 163.0, "0.4 eV": 157.0}, "notes_on_the_results": {"cautions": ["Among the checked alloys that were calculated at 100 to 200 µΩ cm, one constant did as well as this method (22%), so a small difference from another such alloy may not be real."]}}, "density_of_states": {"method": "Our sums over the same levels, in r²SCAN without spin, by our plane-wave PAW DFT code, each broadened by exp(−x²/s²) with s = 0.15 eV, and counting both spins.", "known_error": "It wasn't checked against measurements. A measured Sommerfeld coefficient is larger than the bare one, by the electrons' coupling to vibrations and spins.", "at_the_fermi_level_per_ev_and_atom": 0.51}, "run_times": ["r²SCAN ground state and Kubo–Greenwood sums in our DFT code (97 atoms): 160 s on 16 vCPUs (AMD EPYC)."]}